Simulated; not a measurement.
{"material": "amorphous Co₇₀P₁₇C₇B₆", "nominal_atomic_percent": {"B": 6.0, "C": 7.0, "Co": 70.0, "P": 17.0}, "how_its_cells_were_made": "The learned potential PET-OMat-S 1.0 cooled 4 melts of about 100 atoms (starting temperature 2300 to 2500 K) at 63 to 69 K/ps, with its pressure corrected to DFT's, to 45% of their starting temperature, and then to 300 K in a few ps. VASP, in r²SCAN at one k-point, with collinear spin from a ferromagnetic start, then relaxed each glass's atoms and volume at 0 K. So fast a quench leaves more disorder than a real glass has, and the composition may really crystallise or unmix.", "cell": "Number 3 of 3. One cell's values scatter about the glass's.", "atoms_in_the_cell": {"B": 6, "C": 7, "Co": 71, "P": 17}, "structure": {"method": "A learned potential's quench, relaxed in r²SCAN by VASP.", "cubic_cell_side_angstrom": 10.108, "positions_angstrom": {"B": [[9.66, 6.32, 0.85], [8.99, 2.82, 0.44], [6.03, 9.97, 9.97], [9.09, 8.2, 0.43], [9.45, 1.1, 0.54], [5.78, 4.12, 8.24]], "C": [[6.89, 1.39, 6.7], [1.54, 9.51, 6.17], [1.46, 2.05, 8.56], [7.16, 4.67, 1.7], [5.24, 5.02, 3.98], [6.3, 8.35, 5.19], [9.83, 9.1, 3.62]], "Co": [[6.72, 7.74, 6.89], [1.02, 7.72, 0.59], [7.55, 8.86, 9.17], [5.06, 8.44, 8.79], [8.9, 6.77, 6.2], [3.47, 8.41, 0.92], [3.52, 4.76, 3.25], [5.92, 8.29, 1.04], [1.86, 8.27, 2.78], [2.92, 0.72, 5.51], [3.93, 3.99, 7.24], [4.03, 7.31, 3.24], [4.86, 9.33, 6.01], [2.81, 7.13, 8.95], [9.22, 4.36, 9.11], [7.56, 1.32, 9.82], [3.94, 0.33, 9.74], [2.23, 3.77, 1.26], [9.21, 6.94, 8.88], [1.02, 5.4, 10.01], [8.8, 5.88, 3.7], [5.53, 0.75, 1.58], [9.76, 2.13, 8.84], [7.72, 6.34, 0.82], [2.99, 6.09, 1.3], [4.21, 5.82, 5.45], [7.33, 2.36, 5.17], [5.09, 6.02, 8.08], [0.82, 7.96, 7.22], [9.1, 4.43, 1.62], [9.33, 7.73, 2.33], [6.93, 4.29, 3.49], [8.57, 0.78, 7.38], [0.16, 2.14, 2.07], [3.08, 2.67, 9.16], [9.3, 3.42, 6.63], [2.7, 0.27, 1.99], [5.11, 2.89, 4.06], [2.68, 8.21, 5.37], [8.15, 8.25, 4.39], [2.23, 5.94, 6.77], [7.12, 10.03, 5.57], [9.2, 3.3, 3.97], [5.46, 3.31, 1.76], [5.97, 0.42, 8.01], [1.25, 2.74, 5.22], [9.88, 9.64, 9.34], [5.46, 2.31, 9.56], [1.45, 1.26, 0.17], [9.84, 9.55, 5.59], [7.54, 5.24, 7.62], [0.2, 9.83, 1.78], [7.23, 2.8, 7.88], [0.94, 5.86, 2.53], [7.76, 2.26, 2.01], [5.15, 1.99, 6.29], [8.76, 0.63, 3.64], [0.45, 5.09, 5.16], [5.95, 4.35, 6.01], [5.83, 9.09, 3.54], [1.34, 3.69, 7.65], [0.97, 1.01, 7.08], [5.57, 5.78, 2.06], [0.41, 7.47, 4.52], [2.84, 9.36, 7.58], [1.19, 0.5, 3.83], [2.77, 2.3, 3.28], [6.32, 6.59, 4.44], [4.59, 4.49, 9.99], [7.88, 9.76, 1.38], [7.15, 3.9, 10.1]], "P": [[0.13, 5.56, 7.45], [3.37, 2.97, 5.39], [2.27, 6.24, 4.41], [8.77, 8.7, 7.34], [1.98, 9.28, 9.56], [3.84, 1.17, 7.72], [6.92, 6.82, 8.98], [6.53, 1.12, 3.54], [4.72, 6.69, 0.13], [7.14, 7.47, 2.61], [1.08, 3.78, 3.19], [3.68, 9.52, 3.83], [2.78, 4.9, 8.84], [9.54, 1.58, 5.45], [3.99, 7.53, 6.99], [8.06, 4.75, 5.41], [3.68, 2.09, 1.11]]}}, "density": {"method": "The volume that VASP's r²SCAN gave after the learned potential's quench.", "known_error": "Against 31 measured amorphous metals it was 3% high on average, and its root-mean-square error in a change was 9%.", "g_per_cm3": 7.81}}